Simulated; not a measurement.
{"formula": "Sb2TeS2", "space_group": "R-3m", "property": "quasiparticle band gap", "method": {"name": "G₀W₀ from r²SCAN, without phonons or spin–orbit coupling, but for the values that name the coupling", "program": "dft", "known_error": "In our tests on 16 semiconductors with heavy atoms, none an oxide, G₀W₀ from r²SCAN missed the measured band gap by 0.2 eV on average without spin–orbit coupling, and by 0.13 with it."}, "notes": ["For the gap with spin–orbit coupling, each band edge is moved as the coupling moves it in r²SCAN.", "The DFT code gives the quasiparticle levels, and our own scripts extrapolate them in plane waves and k-points and interpolate them onto a denser mesh of k-points.", "Coordinates of k are in the reciprocal axes of the conventional cell."], "caution": "Some of these results are doubtful; see the notes after them.", "values": {"band_gap_eV": 1.16, "gap_type": "indirect, but nearly direct", "valence_top_at": "near k = (0.25, 0, 1)", "conduction_bottom_at": "near k = (0, 0.13, 1.21)", "least_direct_gap_eV": 1.22, "least_direct_gap_at": "near k = (0, 0.13, 1.21)", "numerical_error_eV": 0.06, "quasiparticle_weight_at_valence_top": 0.74, "quasiparticle_weight_at_conduction_bottom": 0.77, "gap_between_the_same_states_in_r²SCAN_eV": 0.91, "gap_between_the_same_states_with_bare_exchange_eV": 4.9, "band_gap_with_spin_orbit_eV": 1.06, "gap_type_with_spin_orbit": "indirect", "valence_top_with_spin_orbit_at": "near k = (0.26, 0, 0.94)", "conduction_bottom_with_spin_orbit_at": "Γ", "least_direct_gap_with_spin_orbit_eV": 1.13}, "structure": {"cell": {"a": 4.026, "c": 28.829}, "sites": [["Sb", "6c", 0, 0, 0.4063], ["Te", "3a", 0, 0, 0], ["S", "6c", 0, 0, 0.2137]], "relaxed_in": "r²SCAN+rVV10", "starting_structure": "a calculated one from the Alexandria database"}, "ground_state": {"method": "r²SCAN+rVV10", "program": "dft", "energy_above_hull_meV_per_atom": 109, "band_gap_eV": 0.9, "band_gap_with_spin_orbit_eV": 0.79, "magnetic_order": "none"}, "notes_on_the_results": {"notes": ["G₀W₀ starts from r²SCAN without rVV10, whose gap on this structure is 0.91 eV.", "At their nearest, the two edges' k-points lie 0.28 Å⁻¹ apart.", "Other k-points, in another valley or along a flat band, lie so near an edge in energy that whether the gap is direct is too close to tell. Taken at face value, the valence band is 0.05 eV lower at a point near k = (0, 0.14, 1.3) than at a point near k = (0.25, 0, 1).", "On 128 k-points, with the screening and the empty bands cut off at 100 eV, G₀W₀'s gap is an unconverged 1.00 eV. Extrapolating the mesh, from 64 and 128 points, changes that by +0.03 eV. Extrapolating the basis, by runs with harder PAW files and cutoffs of up to 260 eV on a coarser mesh, and by a remainder that is fitted to higher cutoffs in small cells, changes it by +0.13 eV. An edge lies between the mesh's points, where the correction is interpolated. The numerical error is about ±0.06 eV, mostly from the basis.", "The remaining notes are on the crystal's structure and ground state.", "Another structure of this formula, one built by analogy with a form of Sb₂TeSe₂, in space group R3m, lies 65 meV per atom below the crystal."]}, "run_times": {"this_property": ["G₀W₀@r²SCAN quasiparticle energies with their ground state, 5 runs (5 atoms): from 8 s (4 k-points, 335 bands, 100 eV screening cutoff) to 38 s (4 k-points, 1,319 bands, 260 eV screening cutoff) on 4 vCPUs (Intel Xeon), summing to 1.7 min.", "G₀W₀@r²SCAN quasiparticle energies with their ground state (5 atoms, 128 k-points, 335 bands, 100 eV screening cutoff): 19 s on 16 vCPUs (Intel Xeon).", "r²SCAN+rVV10 single point with band energies, 2 runs (5 atoms, 100 k-points): 7 s (bands at 14 k-points) and 8 s (bands at 4 k-points) on 4 vCPUs (Intel Xeon).", "r²SCAN single point, 2 runs (5 atoms): 5 s (100 k-points) and 7 s (392 k-points) on 4 vCPUs (AMD EPYC).", "r²SCAN single point with band energies, 4 runs (5 atoms, 100 k-points): from 5 s (bands at 11 k-points) to 8 s (bands at 30 k-points) on 4 vCPUs (AMD EPYC), summing to 29 s.", "r²SCAN+SOC single point with band energies (5 atoms, 100 k-points, with a search for the band edges over many further k-points): 8 s on 16 vCPUs (Intel Xeon).", "r²SCAN single point with band energies (5 atoms, 100 k-points, bands at 4 k-points): 10 s on 4 vCPUs (Intel Xeon).", "Together these used 18 vCPU-minutes."]}}